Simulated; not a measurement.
{"formula": "RuRh4Pt4", "space_group": "I4/mmm", "property": "orbital make-up of the electronic states", "method": {"name": "r²SCAN, with Löwdin's projections of the states", "program": "our DFT code", "known_error": "In our tests on 61 crystals, our DFT code and VASP agreed within 0.05 eV on a centre and 1 point on a share nine times in ten, but another choice of orbitals often changes a share by 10 to 60% of itself, and typically moves a centre by 0.1 eV, or by 0.3 for an early metal's d and 0.7 for a metal's p."}, "notes": ["Our DFT code projects the states on free atoms' orbitals, made orthogonal by Löwdin's method, and our own script averages over energy, so counts and shares are approximate.", "A shell's centre is the mean energy of the middle 80% of its filled states, over all its element's atoms, and its marks are the means around their 10% and 90% points. Its count includes its share of the bonds, so a formally empty shell has one too.", "Energies are from the Fermi level, and states are counted down to −12 eV. A shell may have gaps between its marks, so its centre is a mean and needn't be a level. Weight in a distant band can pull a mark far out, and the centre too.", "Densities of states are of both spins, and are converged to about 5%, except beside narrow peaks and in dips. Those at the Fermi level are averaged over about 0.1 eV, so beside a steep edge they take in its tail.", "The rest of the states lies in shells that aren't named, such as most elements' outer s, or in no orbital, as between the atoms. Most metals' empty p shells aren't projected on, so their neighbours' counts and shares take in part of that weight.", "These states are calculated without spin–orbit coupling, which would split Pt 5d.", "The remaining notes are on the crystal's structure and ground state.", "The magnetic orders were compared without spin–orbit coupling, which is strong on Ru, and can change which is lowest.", "r²SCAN can give a metal moments that are too large, or that the real one lacks, and can choose the wrong order."], "caution": "The crystal's structure or ground state is in some doubt; see the notes after the results.", "structure": {"cell": {"a": 8.211, "c": 3.85}, "sites": [["Ru", "2a", 0, 0, 0], ["Rh", "8h", 0.3385, 0.3385, 0], ["Pt", "8i", 0.3273, 0, 0]], "relaxed_in": "r²SCAN", "starting_structure": "a calculated one from the Alexandria database"}, "values": {"filled_shells": {"Ru 4d": {"electrons_per_atom": 7.1, "centre_eV": -3.35, "lower_mark_eV": -5.9, "upper_mark_eV": -0.6}, "Rh 4d": {"electrons_per_atom": 8.2, "centre_eV": -3.05, "lower_mark_eV": -5.8, "upper_mark_eV": -0.6}, "Pt 5d": {"electrons_per_atom": 8.8, "centre_eV": -3.86, "lower_mark_eV": -6.2, "upper_mark_eV": -1.1}}, "states_at_the_fermi_level_per_eV_per_atom": 1.38, "mean_states_per_eV_per_atom_in_ranges_from_the_fermi_level": {"−1.5 to 0 eV": 1.11, "−0.3 to 0 eV": 1.17, "0 to 0.3 eV": 1.56, "0 to 1.5 eV": 0.92}, "shares_at_the_fermi_level_percent": {"Rh 4d": 51, "Pt 5d": 31, "Ru 4d": 14, "the rest": 4}, "states_at_the_fermi_level_per_eV_per_atom_of_its_element": {"Ru 4d": 1.76, "Rh 4d": 1.59, "Pt 5d": 0.96}}, "ground_state": {"method": "r²SCAN", "program": "our DFT code", "energy_above_hull_meV_per_atom": 8, "magnetic_order": "ferromagnetic", "kind_of_order_is_decided_in_this_method": false}, "notes_on_the_results": {"notes": ["Within 1.5 eV of the Fermi level the density of states, per eV and atom and averaged over about 0.1 eV, is highest (1.70) at +0.35 eV. Within 1.5 eV of the Fermi level it is lowest (0.25) at the upper end of that range.", "The remaining notes are on the crystal's structure and ground state.", "The magnetic order is undecided, since the lowest states are too close to rank with confidence."]}, "run_times": {"this_property": ["Our DFT code, r²SCAN single point with density of states (9 atoms, 10×10×10 k-mesh, 19×19×19 k-mesh for the density of states, spin-polarised): 84 s on 16 vCPUs (AMD EPYC)."]}}